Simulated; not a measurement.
{"property": "core-level binding energies and their shifts (XPS)", "surface": "bare monoclinic ZrO₂(-111)", "species": "Si2H6 (disilane), adsorbed whole. 1 of its Si is bonded to 1 O of the surface; 3 of its H are each bonded to 1 Zr of the surface.", "structure_from": "r²SCAN+rVV10 in our DFT code relaxed it, after a search with a learned potential. It's the lowest structure found in which the adsorbate stays whole, but the search also met a lower product of a reaction. In that functional it lies at -1.01 eV from the clean slab and the free adsorbate.", "series": ["Core levels after adsorption of Si2H6 on bare oxides, changing the oxide", "Core levels after adsorption of Si2H6 on monoclinic ZrO₂(-111), changing how the surface is ended"], "slab": "The slab was cut from the bulk crystal, with 3 trilayers, of which the lowest is held. Its back is bare and relaxed. Here its cell has 72 O, 36 Zr, 2 Si and 6 H in all, on 1.33 nm², which makes 0.75 of the added species per nm².", "definition": "A binding energy is the energy that takes one electron out of that atom's core shell, with the other electrons relaxed and the nuclei held, as in the main line of an X-ray photoelectron spectrum (XPS). It counts from the clean face's vacuum level, with the substrate's own lines held where they are on the clean face, as spectra are aligned in practice. A measured spectrum counts from the sample's Fermi level, and so lies several eV lower, so it's the distances between the lines here, the substrate's included, that compare with one. A shift is this line less the other, so that a positive one is a higher binding energy. Its initial-state part is the change in the depth of the shell's Kohn–Sham level without a hole, and its final-state part is the rest, which is negative where the hole is better screened. Satellites, multiplets and vibrations are left out.", "method": "Plane-wave PAW DFT in VASP 6.6.1, in r²SCAN, HSE06 and PBEsol, all on that one structure, with a cutoff of 450 eV, real-space projectors, Gaussian smearing of 0.05 eV, the Γ point, and the Coulomb kernel cut off across the vacuum. The PAW files are O, Zr_sv, Si_GW and H. Each energy is the difference of two self-consistent total energies, with and without the hole (ΔSCF). The hole is spherical and has no spin, and the rest of the core is frozen. The runs have no spin. The electron leaves the slab. Our own classical correction turns the thin slab, with a hole in every cell, into a thick solid with one hole. It treats the hole as a charge in a layered dielectric (after Komsa and Pasquarello, Phys. Rev. Lett. 110, 095505, 2013), whose permittivity is the slab's own answer to a field in r²SCAN. With a hole the bands' fillings are held, with few or no empty bands, so VASP's warnings of too few bands and of their order are expected. The energy is minimised until a step gains under 3 meV, or for at most 16 steps (twice, if those still gain over 30), in PBEsol from the ground state's orbitals, and then in each other functional from the last one's. That aims at the state which grows out of the ground state, though where the hole pulls an empty level down, electrons can drift into it. Charges are Bader's, from critic2, and count the hole's own. They're only a rough guide to a shift, since a hole makes its atom's basin swell, and the border between two atoms of one element moves easily. So a species' gain of Bader electrons overstates what the hole draws from the slab, most of all where its atom is bonded to the surface. A bond here is a distance within about 0.4 Å of the sum of two covalent radii.", "scale": "The calculation gives only differences, so each functional is made to match one measured line of each element, which no shift depends on: Si 2p3/2 at 107.1 eV in SiH4 gas (our estimate from the 107.3 eV that Ozaki et al., 2016 give for Si 2p, which we take for the doublet's centre); O 1s at 539.9 eV in H2O gas (as given by Ozaki et al., 2016); Zr 3d5/2 at 178.8 eV from the Fermi level in zirconium (as given by the X-Ray Data Booklet), with HSE06 made to match r²SCAN on ZrCl4 gas instead. ", "known_errors": "Our lab check was on OH, water and small molecules on oxides, half of them on TiO₂. r²SCAN missed 14 measured shifts between two lines of one element in one sample by 0.30 eV on average, or 11% of their mean size (HSE06 by 0.31 eV and PBEsol by 0.29 eV), and by 1.1 at most, and had the right sign in 14 of the 14 of 0.2 eV or more. It missed 4 distances between lines of unlike elements by 0.34 eV on average, or 0.16% (HSE06 by 0.26 eV and PBEsol by 0.53 eV), and by 0.5 at most. That met our own marks. It had no case like this one, with such a species on this sort of substrate, so these values' errors may be larger. A transition metal's own line in a compound is less sure: r²SCAN missed 6 measured shifts of Ti, Cr, Fe and Co between gases by 0.45 eV on average, or 18% (HSE06 by 0.30 eV). The scale of Zr is set in a metallic crystal, and carries over to other materials less well. On such scales r²SCAN's binding energies of gases were off from measurements by -0.1 to +0.1 eV for Sn, -1.2 to -0.3 eV for Ti, -1.1 to -0.3 eV for Cr, +0.3 to +0.4 eV for Fe and +0.2 to +0.9 eV for Co (at most 0.3%), and no other element was tested. A distance between such a line and another element's has that error too, and shifts between like compounds should be surer. On the molecules by which we chose the PAW files, r²SCAN's shifts differed on average from those of all-electron PySCF, whose whole core relaxes, by 0.18 eV for Si (7%; 6 molecules; 0.11 eV in the final-state part alone), 0.03 eV for O (2%; 8 molecules; 0.05 eV in the final-state part alone) and 0.05 eV for Zr (2%; 4 molecules; 0.05 eV in the final-state part alone). In tests on a few insulators and semiconductors, a line moved by 0.03 eV on average and 0.16 at most with the holes twice as far apart, at the same coverage (21 holes, in PBEsol); by 0.03 eV on average and 0.10 at most with a thicker slab (9 holes, in PBEsol); by 0.01 eV on average and 0.08 at most with a finer k-mesh (15 holes, in PBEsol); by 0.03 eV on average and 0.13 at most with a cutoff of 600 eV and exact projectors (9 holes, in r²SCAN). Between our thin slabs of one compound, the distance of the substrate's own lines from each other varies by up to about 0.4 eV (0.7 in SrTiO₃). No shift of a surface species from a free molecule was checked against measurements, and such a one also has the error of the face's vacuum level. The lines are for this coverage, and include the field of the species in the other cells. In three PBEsol tests outside metals, a quarter of the coverage moved a line by 0.14 to 0.37 eV, or 14 to 27% of the species' change to the vacuum level. A line also depends on its structure: bonds 0.02 Å shorter moved one molecule's Hf 4f by 0.22 eV.", "substrate": {"about": "Its own lines are of a hole on one atom near the clean slab's middle, which is only 4 Å under its outermost atoms, moved by their initial-state shifts to the mean of that element's atoms there.", "binding_energy_eV": {"Zr 3d5/2": {"r²SCAN": 186.73, "HSE06": 186.76, "PBEsol": 186.43}, "O 1s": {"r²SCAN": 535.15, "HSE06": 535.18, "PBEsol": 535.34}}, "standard_deviation_of_those_atoms'_levels_in_r²SCAN_eV": {"Zr": 0.09, "O": 0.29}, "electronic_permittivity_in_the_slab's_middle_in_r²SCAN": 4.9, "change_of_the_vacuum_level_from_the_clean_face's_in_r²SCAN_eV": 0.28}, "lines": [{"line": "Si 2p3/2", "atom": "Si1", "which_is": "Si in Si2H6, bonded to 3 H and Si, and to O of the surface", "atoms_like_it_with_itself": 1, "bond_lengths_ang": {"H": [1.49, 1.58, 1.64], "Si": [2.4], "surface O": [1.72]}, "height_over_the_clean_face's_outermost_heavy_atom_ang": 1.2, "binding_energy_eV": {"r²SCAN": 105.58, "HSE06": 105.69, "PBEsol": 105.56}, "shifts": [{"from": "free Si2H6's Si bonded to 3 H and Si", "eV": {"r²SCAN": -1.0, "HSE06": -0.91, "PBEsol": -1.06}, "initial-state_part_in_r²SCAN_eV": 0.64, "final-state_part_in_r²SCAN_eV": -1.64}], "in_r²SCAN": {"bader_charge_without_and_with_the_hole_e": [2.49, 1.38], "species'_gain_of_bader_electrons_with_the_hole": 0.38, "correction_for_the_hole's_images_already_included_eV": 2.48}}, {"line": "Si 2p3/2", "atom": "Si2", "which_is": "Si in Si2H6, bonded to 3 H and Si", "atoms_like_it_with_itself": 1, "bond_lengths_ang": {"H": [1.49, 1.49, 1.52], "Si": [2.4]}, "height_over_the_clean_face's_outermost_heavy_atom_ang": 2.0, "binding_energy_eV": {"r²SCAN": 104.68, "HSE06": 104.74, "PBEsol": 104.72}, "shifts": [{"from": "free Si2H6's Si bonded to 3 H and Si", "eV": {"r²SCAN": -1.9, "HSE06": -1.85, "PBEsol": -1.9}, "initial-state_part_in_r²SCAN_eV": -0.35, "final-state_part_in_r²SCAN_eV": -1.55}], "in_r²SCAN": {"bader_charge_without_and_with_the_hole_e": [1.59, 0.92], "species'_gain_of_bader_electrons_with_the_hole": 0.22, "correction_for_the_hole's_images_already_included_eV": 2.59}}, {"line": "O 1s", "atom": "O3", "which_is": "surface O bonded to 2 Zr, and to Si of the species", "atoms_like_it_with_itself": 1, "bond_lengths_ang": {"Zr": [2.08, 2.21], "species Si": [1.72]}, "height_over_the_clean_face's_outermost_heavy_atom_ang": 0.0, "binding_energy_eV": {"r²SCAN": 535.12, "HSE06": 535.11, "PBEsol": 535.28}, "shifts": [{"from": "the substrate's own line", "eV": {"r²SCAN": -0.03, "HSE06": -0.07, "PBEsol": -0.05}, "initial-state_part_in_r²SCAN_eV": -0.48, "final-state_part_in_r²SCAN_eV": 0.45}], "in_r²SCAN": {"bader_charge_without_and_with_the_hole_e": [-1.46, -0.89], "correction_for_the_hole's_images_already_included_eV": 2.3}}, {"line": "Zr 3d5/2", "atom": "Zr4", "which_is": "surface Zr bonded to 6 O and H", "atoms_like_it_with_itself": 3, "bond_lengths_ang": {"O": [2.11, 2.12, 2.14, 2.14, 2.15, 2.17], "H": [2.2]}, "height_over_the_clean_face's_outermost_heavy_atom_ang": -1.4, "doubt": "Its energy was slow to settle, probably as electrons drifted into a level that the hole pulls down. So every functional's value may include some or all of that transfer, and a measured line may be split, or lie higher. ", "binding_energy_eV": {"r²SCAN": 186.64, "HSE06": 186.69, "PBEsol": 186.32}, "shifts": [{"from": "the substrate's own line", "eV": {"r²SCAN": -0.09, "HSE06": -0.07, "PBEsol": -0.11}, "initial-state_part_in_r²SCAN_eV": -0.01, "final-state_part_in_r²SCAN_eV": -0.08}], "in_r²SCAN": {"bader_charge_without_and_with_the_hole_e": [2.61, 2.61], "range_of_the_like_atoms'_initial-state_shifts_from_this_one_eV": [-0.08, 0.16], "correction_for_the_hole's_images_already_included_eV": 2.22}}], "agreement_of_the_functionals": {"shifts_whose_sign_they_agree_on": 2, "shifts_whose_sign_they_disagree_on": 0, "other_shifts_within_0.1_eV_of_zero_in_one_or_more": 2, "their_mean_span": "0.07 eV, or 9% of the shifts' mean size"}, "clean_face's_top_atoms'_binding_energies_in_r²SCAN_eV": ["O bonded to 2 Zr, 0.0 Å deep: 534.21", "Zr bonded to 6 O, 1.4 Å deep: 186.75", "O bonded to 3 Zr, 0.4 Å deep: 534.88", "Zr bonded to 7 O, 1.4 Å deep: 186.50", "O bonded to 4 Zr, 2.1 Å deep: 535.05", "O bonded to 3 Zr, 0.9 Å deep: 534.73", "O bonded to 3 Zr, 2.5 Å deep: 534.99"], "structure": {"about": "In Å, with z along the outward normal. The atoms with lines are numbered, and the rest of the species and the slab's nearest atoms follow.", "cell_ang": [[11.97, 0.0, 0.0], [-4.981, 11.115, 0.0], [0.0, 0.0, 23.0]], "atoms": ["Si1 0.00 0.00 0.00", "Si2 -0.50 2.19 0.86", "O3 -0.06 -1.28 -1.14", "Zr4 1.44 1.63 -2.53", "H 0.64 3.12 1.05", "H -1.42 2.99 -0.05", "H -1.30 2.15 2.11", "H 1.35 0.55 -0.61", "H -1.63 -0.16 -0.04", "H 0.40 -0.69 1.26", "Zr 0.90 -2.31 -2.68", "Zr -1.92 -0.54 -2.08", "O -0.57 1.07 -2.25", "O 1.87 -0.36 -3.13", "O 2.64 3.23 -3.29", "O 0.30 3.42 -2.25", "O 3.42 1.25 -1.78", "O 1.06 1.58 -4.66", "Zr -1.75 2.90 -2.28", "O -2.98 1.34 -1.67", "O -0.89 -1.46 -3.61", "O -2.35 5.01 -1.70", "O -0.35 -3.90 -2.20", "O 2.72 -2.37 -1.63", "O -3.01 -2.43 -1.68", "Zr 2.21 -0.25 -5.22", "Zr 3.92 -0.80 -2.32", "Zr 2.37 3.20 -5.44", "Zr 4.53 3.16 -2.07", "Zr 1.50 5.12 -2.58", "O 3.50 1.33 -5.37"]}, "run_times": ["the ground state of a slab in VASP, in PBEsol and then r²SCAN and then HSE06, with its answer to a field (116 atoms): 3,066 s on 16 vCPUs (Intel Xeon).", "a core hole of a slab in VASP, in PBEsol and then r²SCAN and then HSE06, 4 runs (116 atoms): 1,478 to 3,200 s each on 16 vCPUs (AMD EPYC, Intel Xeon)."]}